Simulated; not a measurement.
{"fragment": "I", "formula": "I", "covered_by": "chd*, 3 in the cell, or 1.9 a nm²", "abbreviations": {"chd": "1,3-cyclohexadiene, C6H8"}, "face": "Ru(0001)", "about": "Part of a network of reactions for the thermal atomic layer deposition of Ru on itself. The slab was cut from the crystal at rev-vdW-DF2's lattice (a = 2.711, c = 4.276 Å), and is 6.4 Å thick, with its lowest 50% of atoms held. In rev-vdW-DF2's tests of this slab with Cl, CO and an adatom, a finer k-mesh than the energies' moved an energy of adsorption by up to 0.01 eV (0.5%), a wider cell (where the site was the same) by 0.01 eV (0.6%), and more held layers by 0.07 eV (3.3%), where the percentages are of those energies' mean size.", "method": "Plane-wave PAW DFT in our DFT code. rev-vdW-DF2 made the structures and vibrations, from starts that learned potentials proposed, and r²SCAN+rVV10, optB88-vdW and RPBE are single points on those structures. optB88-vdW is close kin to rev-vdW-DF2, so their agreement shows little. RPBE has no dispersion, so it binds large fragments too weakly, to the slab and to each other. A star marks what is adsorbed. Energies are electronic, with no zero-point energy unless they say so. PET-MAD ran with D3 dispersion. The slab is Ru100, with its lowest 50 atoms held, in a cell of 1.59 nm² by 22.5 Å, with a dipole correction. Its k-mesh is 2×2 shifted for structures and 3×3 shifted for energies, which are extrapolated from a Gaussian smearing of 0.2 eV. Each energy had a search for lower electronic states. rev-vdW-DF2's also tested for a magnet, and the other methods have spin only where it found one. In a bond or a structure the slab's atoms are marked (s) and the layer's (l), and z is from the slab's highest atom under the layer alone. Atoms count as bonded within 1.22 times the sum of their covalent radii plus 0.1 Å, and hollows of different stacking aren't told apart. Wavenumbers are with the slab held still, so by the reduced mass the stretch of a bond to one of its atoms is too low, by up to about half where that atom is much the lighter. The layer is held still too, so the stretch of a heavy atom's bond to one of its light atoms can be several times too low. The layer's copies are spectators, and whatever the equation names is added to them. Every structure has that same count, which stay whole on the slab but are arranged anew, and its energy is taken against the layer alone, as its own search arranged it, which needn't be the lowest way. What is added can squeeze the spectators into the rest of a small cell, which can cost more than on a wide face at this coverage. Only a metal atom that is added, bare or in a complex, may bond to spectators, and not if one of its ligands is their like. Any other bond to one counts as another species, and so as another step. Whether such a layer would form, or last at a process's temperature, isn't tested here.", "the_layer_alone_in_rev-vdW-DF2": {"copies_by_their_bonds": {"C to 1 Ru (×3); C to 2 Ru; H to 1 Ru": 3}}, "known_errors": ["Against 9 binding energies of H, O and small molecules on Ru, Rh and Ir, derived from measurements, the mean absolute error was 0.33 eV (29% of the mean size) in rev-vdW-DF2, 0.49 (43%) in r²SCAN+rVV10, 0.33 (29%) in optB88-vdW and 0.29 (25%) in RPBE. In rev-vdW-DF2, all of them were too strong. RPBE's error is mostly that of NH₃ and two alkanes, which it binds too weakly or not at all. In rev-vdW-DF2, 7 differences between them of over 0.2 eV (0.61 on average) were 25% off, and 100% had the right sign. So rev-vdW-DF2 missed our pass mark (0.2 eV and 25%, with differences under 50% off and 85% right in sign). Trends between faces are barely tested. No measured case had a halogen, a precursor or a large ligand, or was on Mo or a compound.", "That check is of clean faces. Among spectators only two values were checked, water's binding among O on Ru and CO's barrier to burning among O on Rh (with 0.44 of a layer, against the measured 0.5), and the mean absolute error was 0.18 eV (20% of the mean size) in rev-vdW-DF2, 0.33 (37%) in r²SCAN+rVV10, 0.18 (21%) in optB88-vdW and 0.27 (30%) in RPBE. These are too few for a pass.", "A lower arrangement may exist. A fragment that is no step's reactant has seldom had such a start.", "Of 161 random states and tops on covered faces, a search twice as long from another seed found one lower by over 0.1 eV for 29 (18%), by 1.12 eV at most, and only a higher one for 25. It found one for 1 of the 2 that had none.", "In 14 random cases with no spin in the narrower cells, VASP's r²SCAN+rVV10 gave the saddles' heights over their two ends within 0.008 eV of this program's on average (1.0% of their mean size), and 0.04 eV at worst."], "search": "The learned potential PET-MAD relaxed 73 starts, and then 32 changes to the lowest. Another learned potential relaxed the lowest again. DFT relaxed 4 of the proposed structures.", "reaction": "I(g) → I*", "its_energy_eV": {"covered": {"rev-vdW-DF2": -3.58, "r²SCAN+rVV10": -3.63, "optB88-vdW": -3.58, "RPBE": -2.73, "range": "0.90 eV, 27% of their mean size (0.05 eV without RPBE)", "signs": "agree"}, "clean": {"rev-vdW-DF2": -3.7, "r²SCAN+rVV10": -3.9, "optB88-vdW": -3.61, "RPBE": -2.98}}, "rise_from_the_clean_face_eV": {"rev-vdW-DF2": 0.12, "r²SCAN+rVV10": 0.28, "optB88-vdW": 0.03, "RPBE": 0.25, "range": "0.25 eV, 147% of their mean size (0.25 eV without RPBE)", "signs": "too near zero to tell"}, "in_rev-vdW-DF2": {"bonded": "I to 3 Ru", "bonded_on_the_clean_face": "I to 3 Ru", "bonds_to_the_slab_Å": {"I1–Ru(s)": [2.75, 2.75, 2.76]}, "bader_charge_e": -0.21, "work_function_eV": {"the_layer_alone": 3.68, "with_it": 3.95}, "wavenumbers_cm-1": "62 63 121", "to_the_nearest_spectators_Å": ["I1–H(l) 3.18", "I1–H(l) 3.35", "I1–H(l) 4.50"], "structure_Å": "I1 0.00 0.00 2.13; Ru(s) -1.35 -0.79 -0.13; Ru(s) 1.39 -0.79 -0.11; Ru(s) 0.03 1.57 -0.14; H(l) -3.16 0.37 2.24; H(l) -0.34 3.33 2.39; H(l) -1.32 -4.29 2.39"}, "notes": ["Some of the clean face's values are from a cell of another width."], "run_times": ["a search for a fragment's layers with the learned potential PET-MAD (226 atoms): 4,389 s on 16 vCPUs (AMD EPYC).", "anneals by molecular dynamics, and relaxations with a learned potential, and not DFT (142 atoms): 111 s on one shared H100.", "relaxations with a learned potential, and not DFT, 2 runs (142 to 143 atoms): 1 to 2 s each on one shared H100.", "rev-vdW-DF2 relaxation of a slab in our DFT code, 8 runs (142 to 143 atoms): 220 to 541 s each on 16 vCPUs (AMD EPYC, Intel Xeon).", "rev-vdW-DF2 single point on a slab in our DFT code, with a search for lower electronic states, 4 runs (142 to 143 atoms): 122 to 1,234 s each on 16 vCPUs (AMD EPYC, Intel Xeon).", "a search for a fragment's poses with the learned potential PET-MAD (101 atoms): 86 s on 16 vCPUs (Intel Xeon).", "a search for a fragment's poses among spectators with the learned potential PET-MAD (143 atoms): 395 s on 16 vCPUs (Intel Xeon).", "r²SCAN+rVV10 single point on a slab in our DFT code, with a search for lower electronic states, 2 runs (142 to 143 atoms): 378 to 384 s each on 16 vCPUs (AMD EPYC).", "optB88-vdW single point on a slab in our DFT code, with a search for lower electronic states, 2 runs (142 to 143 atoms): 143 to 147 s each on 16 vCPUs (Intel Xeon).", "RPBE single point on a slab in our DFT code, with a search for lower electronic states, 2 runs (142 to 143 atoms): 170 to 238 s each on 16 vCPUs (Intel Xeon).", "rev-vdW-DF2 force constants of an adsorbate by finite differences in our DFT code (143 atoms): 708 s on 16 vCPUs (Intel Xeon)."]}